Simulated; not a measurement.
{"formula": "BaZnMnF7", "space_group": "P2_1/c", "property": "band gap and magnetic moments under pressure", "method": {"name": "r²SCAN+U (U = 1.7 eV on Mn), from cells of slightly less and more volume with the shape and atoms relaxed, at 0 K", "program": "dft", "known_error": "In our tests of r²SCAN on nine mostly stiff crystals without moments, the gap's dE/d ln V was on average 1.0 eV from the measured one and its dE/dP 7 meV per GPa, though a soft crystal's error per GPa can be many times that, and those tests say nothing of a magnet's slopes."}, "notes": ["The remaining notes are on the crystal's structure and ground state.", "In our tests on five chlorides and bromides, the gap in r²SCAN with a U was up to 1.5 eV too narrow. We have tested no fluoride, whose gap may be several eV too narrow.", "r²SCAN+U can choose the wrong magnetic order, or give one to a crystal that really has none."], "caution": "The crystal's structure or ground state is in some doubt; see the notes after the results.", "structure": {"cell": {"a": 5.715, "b": 9.846, "c": 9.446, "beta": 93.96}, "sites": [["Ba", "4e", 0.2293, 0.1863, 0.4985], ["Zn", "4e", 0.193, 0.5986, 0.3112], ["Mn", "4e", 0.3086, 0.6115, 0.6904], ["F", "4e", 0.0198, 0.7213, 0.7585], ["F", "4e", 0.1157, 0.5396, 0.1207], ["F", "4e", 0.1386, 0.0451, 0.1325], ["F", "4e", 0.239, 0.6886, 0.5116], ["F", "4e", 0.3685, 0.0606, 0.8797], ["F", "4e", 0.3893, 0.5405, 0.8643], ["F", "4e", 0.471, 0.7234, 0.2532]], "relaxed_in": "r²SCAN+U (U = 1.7 eV on Mn)", "starting_structure": "a calculated one from the Materials Project"}, "values": {"gap_slope_with_pressure_meV_per_GPa": -28.3, "gap_slope_with_log_volume_eV": 1.74, "least_direct_gap_slope_with_log_volume_eV": 1.81, "log_moment_slope_with_log_volume": 0.08, "hydrostatic_bulk_modulus_GPa": 61.6}, "ground_state": {"method": "r²SCAN+U", "program": "dft", "energy_above_hull_meV_per_atom": 7, "band_gap_eV": 1.8, "magnetic_order": "ferromagnetic", "kind_of_order_is_decided_in_this_method": false}, "notes_on_the_results": {"notes": ["With 2% less and more volume (steps of 0.02 in ln V), and the shape and atoms relaxed, in the same magnetic order, the pressure changes by +1.30 and −1.16 GPa, which is a bulk modulus of 61.6 GPa. Each 1% of volume changes a by 0.48%, b by 0.23% and c by 0.30%, and the angles too.", "The r²SCAN+U gap changes by −36 meV when squeezed and by +34 meV when stretched, so dE/d ln V is 1.74 eV and dE/dP is −28.3 meV per GPa.", "The least direct gap changes by −38 meV when squeezed and by +35 meV when stretched, so its dE/d ln V is 1.81 eV and its dE/dP is −29.3 meV per GPa.", "The integral of the spin density's size, which is 0.42 μB per atom, changes by −0.17% when squeezed and by +0.14% when stretched, so d ln m/d ln V is 0.08. The net moment doesn't change.", "The remaining notes are on the crystal's structure and ground state.", "The magnetic order is undecided, since the lowest states are too close to rank with confidence.", "The gap depends on the order: in r²SCAN+U and on the same k-points, another state, with opposed spins and no net moment, has a gap that is 0.09 eV wider."]}, "run_times": {"this_property": ["r²SCAN+U relaxation in a fixed cell, 7 runs (40 atoms, 84 k-points, spin-polarised): from 84 s to 4.7 min (both of those: 6 steps) on 16 vCPUs, summing to 19 min.", "r²SCAN+U single point with band energies, 3 runs (40 atoms, 84 k-points, bands at 76 k-points, spin-polarised): 2.3 to 3.3 min each on 16 vCPUs (Intel Xeon), summing to 8.3 min.", "Together these used 7.2 vCPU-hours."]}}